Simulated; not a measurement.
{"formula": "Rb2TeI6", "space_group": "Fm-3m", "property": "relaxed structure and ground state", "method": {"name": "vdW-DF3-opt2", "program": "VASP 6.6.1", "in_general": "The crystal is relaxed with density functional theory in VASP, a plane-wave PAW code, using vdW-DF3-opt2, a nonlocal van der Waals functional, with spin. DFT starts from a learned potential's guess (PET-MAD or PET-OMat) where that lies near the starting structure, and from the starting structure too where the guess goes far. A few collinear magnetic orders are tried wherever a moment survives, and the relaxation keeps the starting symmetry unless such an order lowers it. All this is at 0 K, for perfectly ordered crystals, without zero-point energy, spin–orbit coupling or a Hubbard U. VASP gives the energies, forces and stresses, and our own optimiser moves the atoms and the cell, with the stress corrected for the finite cutoff.", "caveats": ["Spin–orbit coupling, which is left out, may narrow this gap. In our tests on 207 iodides, pooled over methods from PBE and r²SCAN to hybrids and G₀W₀, it took 0.2 eV off the gap in the median, and up to 0.5."]}, "structure": {"cell": {"a": 11.526}, "sites": [["Rb", "8c", 0.25, 0.25, 0.25], ["Te", "4a", 0, 0, 0], ["I", "24e", 0.2555, 0, 0]], "relaxed_in": "vdW-DF3-opt2", "starting_structure": "a calculated one from the Materials Cloud three-dimensional crystals database, as copied in the data set Massive Atomic Diversity", "before_relaxation": {"space_group": "Fm-3m", "cell": {"a": 11.494}, "sites": [["Rb", "8c", 0.25, 0.25, 0.25], ["Te", "4a", 0, 0, 0], ["I", "24e", 0.2546, 0, 0]]}}, "values": {"volume_Å3_per_atom": 42.53, "density_g_per_cm3": 4.6, "formation_energy_eV_per_atom": -0.773, "band_gap_eV": 1.0, "least_direct_gap_eV": 1.41, "magnetic_order": "none"}, "notes_on_the_results": {"notes": ["Relaxed Rb₂TeI₆: space group Fm-3m, 9 atoms in the primitive cell, 42.53 Å³ per atom, 4.60 g/cm³", "Neighbours: Rb has 12 I at 4.08 Å [RbI₁₂ cuboctahedron]. Te has 6 I at 2.94 Å [TeI₆ octahedron]. I has 1 Te at 2.94 Å and 4 Rb at 4.08 Å.", "Formation energy: −0.773 eV per atom, from bcc Rb (space group Im-3m), trigonal Te (space group P3_121) and solid I₂ (space group Cmce).", "Magnetism: no moments survive from a start with parallel spins.", "Band gap (vdW-DF3-opt2): 1.00 eV, indirect, from Γ to L. The least direct gap is 1.41 eV, at L. Spin–orbit coupling, which is left out, may narrow this gap. In our tests on 207 iodides, pooled over methods from PBE and r²SCAN to hybrids and G₀W₀, it took 0.2 eV off the gap in the median, and up to 0.5."]}, "run_times": {"this_calculation": ["VASP, vdW-DF3-opt2 single point (9 atoms, 16 k-points, spin-polarised, light settings): 33 s on 16 vCPUs (AMD EPYC).", "The learned potential PET-OMat, finite-difference Hessian to precondition DFT's relaxation, 2 runs (9 atoms): 9 to 10 s each on 4 vCPUs (AMD EPYC).", "VASP, vdW-DF3-opt2 relaxation, 2 runs (9 atoms): 3.2 min (4×4×4 k-mesh, 3 steps) and 3.5 min (16 k-points, 5 steps) on 16 vCPUs.", "VASP, vdW-DF3-opt2 single point with band energies (9 atoms, 3×3×3 k-mesh, bands at 35 k-points): 1.9 min on 16 vCPUs (AMD EPYC).", "Together these used 2.4 vCPU-hours."]}}